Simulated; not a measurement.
{"formula": "Ca3Fe2Ge3O12", "space_group": "Ia-3d", "property": "electronic permittivity and Born charges", "method": {"name": "HSE06 perturbation theory, with the ions held, on the structure from r²SCAN+U (U = 2.5 eV on Fe), in its magnetic order and averaged over that order's domains", "program": "dft", "known_error": "In our tests of HSE06 on 15 magnetic insulators, beside four in which it gave no value or didn't finish, the electronic permittivity was typically 6% from the measured one, and no crystal's mean error was much over 10%, except in two compounds of Eu, whose values were 20 and 51% too high."}, "notes": ["The indices and the reflectance, at normal incidence, hold well below the gap and above the vibrations, and the polarisability is by Clausius and Mossotti's relation.", "Tensors have x along a and y in the plane of a and b, and a Born tensor is that of the atom at its site's listed position, with a row for each direction of the field.", "The structure's stability wasn't tested in HSE06.", "The remaining notes are on the crystal's structure and ground state.", "In our tests on oxides, the gap in r²SCAN with a U missed measured ones by 0.5 eV on average, and was about as often too wide as too narrow.", "r²SCAN+U can choose the wrong magnetic order, or give one to a crystal that really has none."], "values": {"electronic_permittivity": 3.72, "refractive_index": 1.93, "principal_refractive_indices": [1.929, 1.929, 1.929], "birefringence": 0.0, "reflectance_below_the_gap": 0.101, "electronic_polarisability_Å3_per_formula_unit": 26.7, "electronic_permittivity_tensor": [[3.72, 0, 0], [0, 3.72, 0], [0, 0, 3.72]], "born_charges_e": [{"site": "Ca", "mean": 2.41, "tensor": [[2.49, 0, 0], [0, 2.37, 0.17], [0, 0.17, 2.37]]}, {"site": "Fe", "mean": 3.91, "tensor": [[3.91, -0.41, -0.09], [-0.09, 3.91, -0.41], [-0.41, -0.09, 3.91]]}, {"site": "Ge", "mean": 3.49, "tensor": [[3.69, 0, 0], [0, 3.39, -0.47], [0, 0.47, 3.39]]}, {"site": "O", "mean": -2.13, "tensor": [[-1.94, -0.04, 0.48], [-0.12, -1.67, -0.02], [0.6, 0.11, -2.77]]}]}, "measured": ["The measured refractive index is 1.932, for visible light, by grain immersion, on a powder (Swanson et al., NBS Circular 539, 1960).", "An index that is measured with visible or near-infrared light lies above its long-wavelength limit, and the more so the nearer the light is to the gap.", "Measured: refractive index 1.962 (at 589 nm)."], "structure": {"cell": {"a": 12.339}, "sites": [["Ca", "24c", 0.125, 0, 0.25], ["Fe", "16a", 0, 0, 0], ["Ge", "24d", 0.375, 0, 0.25], ["O", "96h", 0.0341, 0.9485, 0.8477]], "relaxed_in": "r²SCAN+U (U = 2.5 eV on Fe)", "starting_structure": "a measured one from the Crystallography Open Database"}, "ground_state": {"method": "r²SCAN+U", "program": "dft", "energy_above_hull_meV_per_atom": 0, "magnetic_order": "antiferromagnetic"}, "run_times": {"this_property": ["HSE06 single point (160 atoms, 4 k-points, spin-polarised): 3.3 min on 16 vCPUs (AMD EPYC).", "HSE06 DFPT permittivity and Born charges with their ground state (160 atoms, 4 k-points, further k-points of its own for the field's response, spin-polarised): 79 min on 32 vCPUs (Intel Xeon).", "Together these used 43 vCPU-hours."]}}